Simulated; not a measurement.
{"formula": "BaAg5", "space_group": "F-43m", "property": "optical response and colour of a metal", "method": {"name": "r²SCAN", "program": "dft", "known_error": "In our tests on 21 metals, its reflectance near 633 nm missed the measured one by 4 percentage points in the median, but by 19 to 28 in copper, TiN and AuAl₂, and in an earlier test by 38 in VN."}, "notes": ["The spectrum is that of independent particles, without local fields or spin–orbit coupling. The free electrons' damping isn't calculated, but taken as 0.1 eV. The transitions between bands are smeared by 0.1 eV, and their lifetimes, which would smooth peaks and dips, are left out.", "A reflectance is a flat surface's at normal incidence, and the colour is that of its mirror reflection in daylight. They and ε are means over polarisations. The film is free-standing and has that mean ε, and the sunlight is AM1.5G. The sphere is far smaller than the wavelength, and a value for a range is a mean over photon energy.", "r²SCAN puts the filled d bands of Ag too high, so any transitions from them begin too low, in a true metal by some tenths of an eV.", "The lowest plasmon is taken as the first energy at which ε₁ rises through zero with an ε₂ under 2, or under 5 if that zero is sharp. The strongest peak of energy loss can lie far higher. Over 8 eV ε₁ often grazes zero, so the plasmon can be many eV wide, and another zero could have counted. Its energy hasn't been tested against measurement."], "caution": "The crystal's structure or ground state is in some doubt; see the notes after the results.", "structure": {"cell": {"a": 8.072}, "sites": [["Ba", "4a", 0, 0, 0], ["Ag", "4c", 0.25, 0.25, 0.25], ["Ag", "16e", 0.6238, 0.6238, 0.6238]], "relaxed_in": "r²SCAN", "starting_structure": "a calculated one from the Alexandria database"}, "values": {"unscreened_plasma_energy_of_free_electrons_eV": 3.89, "lowest_plasmon_eV": 9.21, "interband_onset_eV": null, "reflectance_percent": {"450 nm": 53, "550 nm": 59, "633 nm": 62, "650 nm": 63}, "permittivity_at_633_nm": {"ε1": -8.1, "ε2": 12}, "interband_ε2": {"0.5 eV": 78, "0.75 eV": 38, "1 eV": 29, "1.25 eV": 23, "1.5 eV": 17, "2 eV": 12, "3 eV": 5.6, "5 eV": 4.5}, "plasmonic_quality_−ε1/ε2_at_633_nm": 0.66, "colour_CIELAB": {"L*": 81, "a*": 3, "b*": 6, "C*": 6}, "sunlight_absorbed_by_an_opaque_piece_percent": 36, "daylight_through_a_10_nm_film_percent": 39, "absorption_of_a_small_sphere_in_water_um2_per_um3": {"400 to 700 nm": 32, "700 to 1350 nm": 6.0}, "mean_interband_ε2_from_800_to_2500_nm": 32}, "ground_state": {"method": "r²SCAN", "program": "dft", "energy_above_hull_meV_per_atom": 64, "magnetic_order": "none"}, "notes_on_the_results": {"notes": ["The mean ε₁ first rises through zero at 3.97 eV, but with an ε₂ of 4.3 that is too damped to count as a plasmon. With such a loss a zero counts only if its width is under a fifth of its energy, and this one's width is 1.36 eV. The lowest zero that is sharp, or has little loss, is the plasmon at 9.21 eV.", "Up to 8 eV, the mean ε₂ of the transitions between bands has a local peak of 5.4 at 4.3 eV. It is already over 1 at 0.3 eV, the lowest energy that is looked at, so no onset is given. A clear window, in which it stays under 1 just above the plasmon, is looked for only where the plasmon lies under 5 eV.", "Between 0.5 and 5 eV, a small sphere of it in water absorbs with its most prominent peak at 3.26 eV, where its cross-section for each volume is 72 μm² per μm³ and ε is −2.1 + 4.4i. The sphere's plasmon needs ε₁ near −3.5 and a small ε₂.", "The remaining notes are on the crystal's structure and ground state.", "The crystal lies 64 meV per atom above another structure of this formula, a measured one (COD 1509908) in space group P6/mmm."]}, "run_times": {"this_property": ["r²SCAN single point with independent-particle optics (6 atoms, 8×8×8 k-mesh, 97 bands, k·p interpolation between the k-points): 48 s on 4 vCPUs (Intel Xeon)."]}}